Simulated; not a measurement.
{"formula": "CuZn6Ga", "space_group": "P4/mmm", "property": "orbital make-up of the electronic states", "method": {"name": "r²SCAN, with Löwdin's projections of the states", "program": "our DFT code", "known_error": "In our tests on 61 crystals, our DFT code and VASP agreed within 0.05 eV on a centre and 1 point on a share nine times in ten, but another choice of orbitals often changes a share by 10 to 60% of itself, and typically moves a centre by 0.1 eV, or by 0.3 for an early metal's d and 0.7 for a metal's p."}, "notes": ["Our DFT code projects the states on free atoms' orbitals, made orthogonal by Löwdin's method, and our own script averages over energy, so counts and shares are approximate.", "A shell's centre is the mean energy of the middle 80% of its filled states, over all its element's atoms, and its marks are the means around their 10% and 90% points. Its count includes its share of the bonds, so a formally empty shell has one too.", "In our tests against measurement (in arXiv:1505.05245 and arXiv:2007.11150), r²SCAN put the d states of Zn and Cd 1.6 to 3.2 eV too high.", "Energies are from the Fermi level, and states are counted down to −12 eV, or −17 for Zn 3d, Ga 4s and Ga 4p. A shell may have gaps between its marks, so its centre is a mean and needn't be a level. Weight in a distant band can pull a mark far out, and the centre too.", "Densities of states are of both spins, and are converged to about 5%, except beside narrow peaks and in dips. Those at the Fermi level are averaged over about 0.1 eV, so beside a steep edge they take in its tail."], "caution": "Some of these results are doubtful; see the notes after them.", "values": {"filled_shells": {"Cu 3d": {"electrons_per_atom": 9.8, "centre_eV": -3.5, "lower_mark_eV": -4.4, "upper_mark_eV": -2.7}, "Zn 3d": {"electrons_per_atom": 10.0, "centre_eV": -7.96, "lower_mark_eV": -8.5, "upper_mark_eV": -7.4}, "Ga 4s": {"electrons_per_atom": 1.7, "centre_eV": -6.63, "lower_mark_eV": -10.4, "upper_mark_eV": -1.7}, "Ga 4p": {"electrons_per_atom": 3.4, "centre_eV": -4.14, "lower_mark_eV": -8.7, "upper_mark_eV": -0.8}}, "states_at_the_fermi_level_per_eV_per_atom": 0.28, "mean_states_per_eV_per_atom_in_ranges_from_the_fermi_level": {"−1.5 to 0 eV": 0.27, "−0.3 to 0 eV": 0.29, "0 to 0.3 eV": 0.29, "0 to 1.5 eV": 0.28}, "shares_at_the_fermi_level_percent": {"Ga 4p": 16, "Cu 3d": 4, "Ga 4s": 3, "Zn 3d": 3, "the rest": 74}, "states_at_the_fermi_level_per_eV_per_atom_of_its_element": {"Cu 3d": 0.096, "Zn 3d": 0.01, "Ga 4s": 0.074, "Ga 4p": 0.35}}, "structure": {"cell": {"a": 3.823, "c": 7.74}, "sites": [["Cu", "1a", 0, 0, 0], ["Zn", "1c", 0.5, 0.5, 0], ["Zn", "1d", 0.5, 0.5, 0.5], ["Zn", "4i", 0, 0.5, 0.2382], ["Ga", "1b", 0, 0, 0.5]], "relaxed_in": "r²SCAN", "starting_structure": "a calculated one from the Alexandria database"}, "ground_state": {"method": "r²SCAN", "program": "our DFT code", "energy_above_hull_meV_per_atom": 74, "magnetic_order": "none"}, "notes_on_the_results": {"notes": ["Within 1.5 eV of the Fermi level the density of states, per eV and atom and averaged over about 0.1 eV, is highest (0.33) at −0.75 eV. Within 1.5 eV of the Fermi level it is lowest (0.22) at −1.30 eV.", "The rest of the states lies in shells that aren't named, such as most elements' outer s, or in no orbital, as between the atoms. At the Fermi level it is so large that the named shells are a poor description. Most metals' empty p shells aren't projected on, so their neighbours' counts and shares take in part of that weight."]}, "run_times": {"this_property": ["Our DFT code, r²SCAN single point with density of states (8 atoms, 405 k-points, 2,601-point k-mesh for the density of states): 15 s on 16 vCPUs (Intel Xeon)."]}}